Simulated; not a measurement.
{"formula": "BaPdF5", "space_group": "C2/c", "property": "phonon spectrum", "method": {"name": "harmonic phonons by finite displacements in r²SCAN", "program": "Our DFT code for the forces and phonopy 4.13 for the interpolation, with our own scripts for the force constants and sums", "known_error": "In our tests of r²SCAN, 11 of 136 crystals with a measured structure had an imaginary mode, and in 7 crystals whose lowest mode was at 20i to 73i cm⁻¹, VASP's lay within 9 cm⁻¹ of it."}, "notes": ["The LO–TO splitting is from Born charges and ε∞ found by perturbation theory in our DFT code with PBEsol+U, on the crystal as relaxed in PBEsol+U, with a U of 3.5 eV on Pd, so the longitudinal modes and the highest frequency are less sure than the rest.", "The optical frequencies at Γ are without the shift of the longitudinal modes.", "The zone's boundary is listed only where a wave doubles the cell.", "A negative frequency is an imaginary one.", "Wavevectors q are in the reciprocal axes of the conventional cell.", "The remaining notes are on the crystal's structure and ground state.", "r²SCAN can choose the wrong magnetic order, or give one to a crystal that really has none."], "caution": "Some of these results are doubtful; see the notes after them.", "values": {"has_imaginary_modes": true, "most_imaginary_frequency_cm-1": -14, "most_imaginary_at": "q = (0, 1/4, 0)", "highest_frequency_cm-1": 604, "optical_frequencies_at_gamma_cm-1": [33, 78, 85, 90, 92, 96, 108, 115, 123, 143, 147, 154, 159, 187, 189, 202, 216, 228, 235, 238, 238, 238, 242, 248, 258, 260, 269, 282, 296, 309, 330, 452, 458, 519, 534, 536, 537, 559, 576], "highest_longitudinal_frequency_at_gamma_cm-1": 604, "frequencies_at_zone_boundary_cm-1": {"q = (1, 0, 0)": [28, 45, 47, 66, 73, 73, 75, 98, 103, 104, 105, 118, 118, 121, 148, 158, 173, 177, 199, 201, 211, 223, 237, 239, 252, 255, 258, 271, 278, 287, 289, 296, 319, 331, 447, 462, 521, 537, 542, 550, 572, 585], "q = (0, 0, 1/2)": [33, 33, 43, 43, 72, 72, 89, 89, 105, 105, 114, 114, 148, 148, 168, 168, 182, 182, 220, 220, 233, 233, 234, 234, 244, 244, 255, 255, 282, 282, 303, 303, 316, 316, 455, 455, 523, 523, 539, 539, 572, 572], "q = (1, 0, 1/2)": [37, 37, 64, 64, 73, 73, 82, 82, 106, 106, 120, 120, 130, 130, 140, 140, 183, 183, 199, 199, 212, 212, 243, 243, 259, 259, 269, 269, 287, 287, 310, 310, 316, 316, 454, 454, 521, 521, 548, 548, 578, 578], "q = (1/2, 1/2, 1/2)": [43, 49, 61, 62, 73, 74, 85, 95, 103, 112, 117, 122, 127, 143, 147, 168, 187, 189, 204, 210, 225, 231, 235, 242, 248, 253, 257, 269, 277, 292, 301, 306, 315, 315, 460, 462, 519, 519, 545, 560, 567, 586], "q = (1/2, 1/2, 0)": [44, 48, 62, 68, 75, 81, 86, 93, 101, 102, 104, 124, 131, 150, 156, 158, 175, 193, 197, 218, 219, 234, 235, 239, 246, 247, 252, 260, 273, 279, 293, 300, 306, 331, 460, 466, 519, 534, 541, 552, 566, 595]}, "dispersion_cm-1": {"(ζ, 0, 0)": {"ζ = 0": [0, 0, 0, 33, 78, 85, 92, 96, 107, 115, 123, 131, 143, 147, 154, 159, 187, 189, 202, 216, 228, 235, 238, 238, 238, 246, 248, 258, 260, 276, 282, 297, 309, 331, 452, 458, 519, 534, 536, 542, 576, 603], "ζ = 1/2*": [27, 27, 45, 54, 76, 84, 89, 91, 97, 109, 114, 124, 137, 143, 149, 159, 179, 183, 200, 201, 215, 220, 239, 242, 247, 253, 255, 262, 269, 282, 287, 295, 316, 329, 451, 455, 521, 535, 543, 545, 573, 596], "ζ = 1": [28, 45, 47, 66, 73, 73, 75, 98, 103, 104, 105, 118, 118, 121, 148, 158, 173, 177, 199, 201, 211, 223, 237, 239, 252, 255, 258, 271, 278, 287, 289, 296, 319, 331, 447, 462, 521, 537, 542, 550, 572, 585]}, "(0, ζ, 0)": {"ζ = 0": [0, 0, 0, 33, 78, 85, 90, 92, 96, 108, 123, 143, 146, 154, 157, 159, 187, 189, 204, 216, 231, 235, 238, 238, 242, 242, 248, 258, 260, 269, 293, 295, 310, 330, 452, 458, 519, 534, 537, 559, 571, 593], "ζ = 1/6*": [-6, 19, 33, 39, 75, 82, 90, 93, 101, 105, 123, 143, 143, 155, 155, 158, 184, 193, 198, 217, 227, 236, 236, 238, 243, 247, 250, 258, 261, 270, 294, 295, 307, 331, 455, 459, 518, 534, 539, 562, 567, 593], "ζ = 1/2*": [21, 51, 66, 67, 75, 76, 81, 96, 100, 108, 122, 128, 132, 137, 142, 166, 178, 186, 199, 208, 223, 231, 232, 244, 246, 250, 260, 267, 274, 282, 287, 294, 308, 333, 455, 465, 515, 534, 551, 554, 571, 588], "ζ = 1": [28, 45, 47, 66, 73, 73, 75, 98, 103, 104, 105, 118, 118, 121, 148, 158, 173, 177, 199, 201, 211, 223, 237, 239, 252, 255, 258, 271, 278, 287, 289, 296, 319, 331, 447, 462, 521, 537, 542, 550, 572, 585]}, "(0, 0, ζ)": {"ζ = 0": [0, 0, 0, 33, 78, 86, 90, 92, 96, 115, 119, 123, 143, 147, 154, 159, 187, 189, 202, 216, 228, 235, 238, 238, 239, 242, 248, 258, 260, 276, 282, 298, 309, 367, 452, 458, 519, 534, 536, 538, 565, 576], "ζ = 1/4*": [20, 22, 34, 44, 65, 83, 88, 95, 96, 109, 112, 132, 136, 151, 157, 162, 185, 193, 212, 218, 228, 234, 235, 238, 242, 244, 252, 258, 271, 279, 282, 299, 308, 353, 453, 457, 519, 529, 537, 540, 567, 575], "ζ = 1/2": [33, 33, 43, 43, 72, 72, 89, 89, 105, 105, 114, 114, 148, 148, 168, 168, 182, 182, 220, 220, 233, 233, 234, 234, 244, 244, 255, 255, 282, 282, 303, 303, 316, 316, 455, 455, 523, 523, 539, 539, 572, 572]}}, "density_of_states": {"bin_width_cm-1": 40, "percent_of_modes": [3, 11, 13, 10, 7, 11, 15, 9, 2, 0, 0, 5, 2, 8, 5, 0], "percent_imaginary": 0.1}, "mean_frequency_cm-1": null, "zero_point_energy_meV_per_atom": null, "vibrational_entropy_J_per_K_mol_atoms": null, "isochoric_heat_capacity_J_per_K_mol_atoms": null}, "structure": {"cell": {"a": 8.853, "b": 5.747, "c": 8.896, "beta": 114.31}, "sites": [["Ba", "4e", 0, 0.4901, 0.25], ["Pd", "4a", 0, 0, 0], ["F", "4e", 0, 0.9824, 0.25], ["F", "8f", 0.1242, 0.2919, 0.5508], ["F", "8f", 0.1924, 0.194, 0.1148]], "relaxed_in": "r²SCAN", "starting_structure": "a calculated one from the Alexandria database"}, "ground_state": {"method": "r²SCAN", "program": "our DFT code", "energy_above_hull_meV_per_atom": 15, "magnetic_order": "antiferromagnetic"}, "notes_on_the_results": {"notes": ["The force constants are from frozen waves at 6 distinct wavevectors, on a superlattice that is at least 10 Å across. One more wave was calculated, where the interpolation was imaginary. One further wave was calculated apart, and the interpolation doesn't use it.", "There are imaginary modes at 1 of the 8 wavevectors that were calculated. The lowest calculated mode is 14i cm⁻¹ at q = (0, 1/4, 0). It has 47% of its kinetic energy on Ba, 31% on F and 22% on Pd, and moves the atoms mostly along a. So the crystal would probably distort at 0 K, unless zero-point motion prevents it. Heat can make such a structure stable, which harmonic phonons can't show.", "The sums over the modes don't count as values, since they need every mode to be real. With every imaginary mode taken as a real one of the same size, the sums over the zone give a mean frequency of 245 cm⁻¹, a zero-point energy of 45.5 meV per atom, and at 298 K an entropy of 28.7 and a heat capacity of 21.6 J/(K·mol of atoms). The lowest gap in the spectrum runs from 373 to 447 cm⁻¹.", "The forces are those of its calculated antiferromagnetic order at 0 K.", "The dispersion's lines are in the reciprocal axes of the conventional cell, and run from Γ up to the wave that doubles the primitive cell. A point with * is interpolated, which is least sure for the lowest branches, and can make a real mode imaginary. At ζ = 0 the longitudinal modes have their shift for that direction. Here the interpolation may well make the lowest modes too soft.", "The remaining notes are on the crystal's structure and ground state.", "Another structure of this formula, one built by analogy with a form of HgPdF₅, in space group P-1, lies 13 meV per atom below the crystal.", "Without a U, the gap in r²SCAN of a compound with moments on an open d shell can be several times too narrow."]}, "run_times": {"this_property": ["Our DFT code, r²SCAN single point, 133 runs (spin-polarised): from 15 s (14 atoms, 144 k-points) to 3.9 min (112 atoms, 20 k-points) on 16 vCPUs (AMD EPYC), summing to 2.0 h.", "Our DFT code, PBEsol+U single point, 4 runs (14 atoms, spin-polarised): from 10 s (30 k-points, light settings) to 19 s (48 k-points) on 4 vCPUs (AMD EPYC), summing to 54 s.", "Our DFT code, PBEsol+U single point (14 atoms, 192 k-points, spin-polarised): 19 s on 16 vCPUs (AMD EPYC).", "Our DFT code, PBEsol+U search for the lowest filling of the orbitals, 2 runs (14 atoms, 15 k-points, spin-polarised, light settings): 7 to 9 s each on 4 vCPUs (AMD EPYC).", "Our DFT code, PBEsol+U relaxation (14 atoms, 48 k-points, spin-polarised, 6 steps): 14 s on 16 vCPUs (AMD EPYC).", "Our DFT code, PBEsol+U single point with band energies, 2 runs (14 atoms, 192 k-points, spin-polarised): 20 s (bands at 36 k-points) and 31 s (bands at 178 k-points) on 16 vCPUs (AMD EPYC).", "Our DFT code, PBEsol+U DFPT permittivity and Born charges with their ground state (14 atoms, 75 k-points, further k-points of its own for the field's response, spin-polarised): 1.9 min on 16 vCPUs (AMD EPYC).", "phonopy, phonon spectrum and thermal properties from given force constants (14 atoms): 6 s on 4 vCPUs (AMD EPYC).", "phonopy, phonon density of states from given force constants (14 atoms): 3 s on 4 vCPUs (AMD EPYC).", "phonopy, phonon dispersion from given force constants (14 atoms): 2 s on 4 vCPUs (AMD EPYC).", "Together these used 33 vCPU-hours."]}}